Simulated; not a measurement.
{"formula": "MgZrAu4", "space_group": "Cmmm", "property": "relaxed structure and formation energy", "method": {"name": "r²SCAN", "program": "our DFT code", "known_error": "On alloys and other crystals with few anions or none in our tests, it missed measured formation enthalpies by 0.05 eV per atom and volumes by 1.5% on average. Its competing phases and elements may have used any of our builds. Put on one zero, their energies agreed within 0.13 meV per atom in nine of ten, but about one magnetic run in fifty ended in another state."}, "notes": ["A learned potential took the relaxation's first steps, and DFT finished it. No distortion of lower symmetry was looked for, except any that an order of spins or orbitals brings, so the crystal may be unstable against one.", "The values with spin–orbit coupling rest on a further run, with no atom moved. All the others leave it out. In our tests on six compounds, our DFT code and VASP differed by 0.01 eV per atom on average in the coupling's effect on the formation energy.", "The hull is built from a list of measured and predicted phases of these elements, in the same method. Most of those were relaxed by a learned potential and then loosely by DFT, which in a few left the potential's cell as it was.", "In our tests the cohesive energies of 22 transition metals missed by 0.4 eV per atom on average, and a compound carries its elements' errors in proportion.", "The states at the Fermi level are averaged over about 0.1 eV.", "A label such as Au1 counts that element's sites, in the structure's order.", "The formation energy is relative to hcp Mg, ω-Zr (lower in r²SCAN than its usual form) and fcc Au."], "caution": "Some of these results are doubtful; see the notes after them.", "structure": {"cell": {"a": 4.976, "b": 8.74, "c": 5.001}, "sites": [["Mg", "2a", 0, 0, 0], ["Zr", "2c", 0.5, 0, 0.5], ["Au", "4i", 0, 0.3364, 0], ["Au", "4j", 0, 0.1639, 0.5]], "relaxed_in": "r²SCAN", "before_relaxation": {"source": "a guess, made by putting other elements into another crystal's structure, and relaxing or resizing it with learned potentials", "space_group": "Cmmm", "cell": {"a": 4.989, "b": 8.749, "c": 5.033}, "sites": [["Mg", "2a", 0, 0, 0], ["Zr", "2c", 0.5, 0, 0.5], ["Au", "4i", 0, 0.3375, 0], ["Au", "4j", 0, 0.1642, 0.5]]}}, "values": {"formation_energy_eV_per_atom": -0.618, "energy_above_hull_meV_per_atom": 0, "cohesive_energy_eV_per_atom": 4.13, "band_gap_eV": 0.0, "states_at_fermi_level_per_eV_per_atom": 0.33, "unenhanced_sommerfeld_coefficient_mJ_per_K2_per_mol_of_atoms": 0.78, "density_g_per_cm3": 13.79, "volume_Å3_per_atom": 18.12, "magnetic_order": "none", "formation_energy_with_spin_orbit_eV_per_atom": -0.638, "band_gap_with_spin_orbit_eV": 0.0, "states_at_fermi_level_with_spin_orbit_per_eV_per_atom": 0.33, "dimensions_of_bonding": 3, "is_polar": false, "nearest_neighbours_Å": {"Au–Au": 2.86, "Mg–Au": 2.87, "Zr–Au": 2.87}, "neighbours": {"Mg": "10 Au (4 at 2.87, 4 at 2.88 and 2 at 2.94 Å)", "Zr": "10 Au (4 at 2.87, 4 at 2.88 and 2 at 2.94 Å)", "Au1": "5 Au (1 at 2.86, 2 at 2.91 and 2 at 2.92 Å), 3 Mg (2 at 2.87 and 1 at 2.94 Å) and 2 Zr at 2.88 Å", "Au2": "5 Au (1 at 2.87, 2 at 2.91 and 2 at 2.92 Å), 3 Zr (2 at 2.87 and 1 at 2.94 Å) and 2 Mg at 2.88 Å"}, "shortest_distances_of_other_pairs_Å": {"Mg–Zr": 3.53}, "lowest_mixture_of_other_formulas": [{"formula": "ZrAu3", "space_group": "Pmmn", "share_of_atoms": 0.667, "formation_energy_eV_per_atom": -0.548, "structure_is_from": "the Materials Project"}, {"formula": "MgAu", "space_group": "Pm-3m", "share_of_atoms": 0.333, "formation_energy_eV_per_atom": -0.61, "structure_is_from": "the Materials Project"}], "energy_above_that_mixture_meV_per_atom": -49}, "notes_on_the_results": {"notes": ["Learned potentials relaxed some other structures of this formula and put them higher, and DFT didn't calculate them, so one may still be lower. The nearest is in space group C2/m, and is estimated to lie about 30 meV per atom higher.", "The relaxed crystal is itself among the listed phases, one built by analogy with a form of MgPdAu₄.", "No lower state came from starting with parallel or opposed spins."]}, "run_times": {"relaxation_and_ground_state": ["The learned potential PET-MAD, first guess at the structure, which DFT may not use (6 atoms): 13 s on 4 vCPUs (AMD EPYC).", "Our DFT code, r²SCAN single point, 9 runs: from 7 s (6 atoms, 300 k-points, light settings) to 28 s (12 atoms, 144 k-points, spin-polarised, light settings) on 4 vCPUs (AMD EPYC), summing to 2.1 min.", "Our DFT code, r²SCAN single point, 2 runs (12 atoms, spin-polarised, light settings): 10 s (150 k-points) and 13 s (144 k-points) on 16 vCPUs (AMD EPYC).", "Our DFT code, r²SCAN relaxation (6 atoms, 360 k-points, 5 steps): 17 s on 4 vCPUs (AMD EPYC).", "Our DFT code, r²SCAN relaxation (6 atoms, 800 k-points, 4 steps): 9 s on 16 vCPUs (AMD EPYC).", "Our DFT code, r²SCAN single point with band energies (6 atoms, 448 k-points, bands at 342 k-points): 8 s on 16 vCPUs (AMD EPYC).", "Our DFT code, r²SCAN single point with density of states (6 atoms, 216 k-points, 1,728-point k-mesh for the density of states): 20 s on 4 vCPUs (AMD EPYC).", "Our DFT code, r²SCAN+SOC single point with density of states (6 atoms, 216 k-points, 1,728-point k-mesh for the density of states): 20 s on 16 vCPUs (AMD EPYC).", "Together these used 28 vCPU-minutes."]}}